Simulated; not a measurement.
{"what": "The least recoil energy that knocks HfCl₂ off a surface, as in sputtering and in the ion step of plasma atomic layer etching", "surface": "bare monoclinic HfO₂(-111), then modified (O replaced by 2 Cl: 1 in the cell, or 0.8 per nm²)", "kick": "It's given to the group HfCl₂, led by its Hf, with ligands that it shared with its neighbours, along the outward normal. All its atoms get the same velocity, whereas a real collision usually hits one. Of a recoil of the Hf alone, only 72% would be the motion of the group as a whole, so its threshold could be quite different.", "series": "Other records change the material, its ending, the modifier, its coverage, the kicked atoms or the angle.", "method": "Born–Oppenheimer molecular dynamics in plane-wave PAW DFT, with r²SCAN in VASP, a cutoff of 400 eV and no dipole correction. It has Γ alone, Gaussian smearing of 0.08 eV, whose free energy it follows, and the PAW files Cl, Hf_pv and O.", "search": "The kicked atoms are given one common velocity, and the rest start still, at 0 K. Velocity Verlet moves them on VASP's forces, with no thermostat and a time step that keeps each move under about 0.1 Å. As bonds stretch, the electrons are solved again from spin-polarised starts, and a lower state is taken. A trial near the threshold then goes back to about where that state became the lower. The energy that it still gains is added to the outward motion of the kicked atoms and their ligands. A trial ends once the leading atom has turned back, or has come clear, with whatever it carries, by 2.5 Å more than the covalent radii's sum and at least 4 Å, or by 0.8 Å less once it's over the whole slab and pulled by under 0.2 eV/Å. One that does neither in 1.6 ps or 700 steps, or that nears the slab's next image, counts as not leaving. One that is clear counts as leaving if it has energy to spare. That is its kinetic energy along the normal, less the binding that remains and the numerical drift of the total energy, of which a hot molecule, or one with atoms that weren't kicked, is charged only its rise's share. The binding comes from the slab and the fragment calculated apart, each neutral and as it stands. Kicks are tried until one that takes it off and one that doesn't lie within 6%. That assumes that a stronger kick never does less, which can fail where the atom runs into others or can take them with it. Where that seemed likely, a weaker kick was tried too.", "limits": "This is one site and one direction, and counts only the first flight. What leaves is taken to be neutral, and the electrons stay in their lowest state that was found. Their total spin is free to change, which a real flight may be too quick for, and would then cost more. There are no vibrations, which would spread the threshold, and no spin–orbit coupling, which would lower it for a heavy open-shell atom. It isn't the ion energy at which sputtering begins, since an ion passes on only part of its energy, and that has to be turned outwards.", "check_against_measurements": "Three thresholds in r²SCAN were checked against electron-beam damage. A threshold's largest part is the energy to free an atom, which was checked by 24 elements' cohesive energies, without zero-point or spin–orbit terms. In r²SCAN those are a mean of 0.36 eV (6%) off, and the differences between elements 0.51 eV (25%), of which 94% have the right sign. The three thresholds meet the marks that were set beforehand, and those differences miss theirs, of 20%. Neither check has a surface of this sort, so it's unchecked.", "slab": "Hf₃₆Cl₂O₇₁, over 131 Å². The slab was cut from the bulk crystal, with 3 trilayers, of which the lowest is held. Its back is bare and relaxed. The modified layer is the lowest, in r²SCAN+rVV10 in our DFT code, of those that learned potentials proposed after 5,985 trial structures. A plasma leaves a layer that is less ordered, and often thicker. Its lattice is r²SCAN+rVV10's, from our DFT code. Its free atoms were relaxed in r²SCAN in VASP, to a largest force of 0.03 eV/Å.", "threshold_in_r²SCAN": {"eV": 16.7, "between_eV": [16.21, 17.1], "found": "as the middle of those two kicks, to within 2.7%", "the_Hf_leaves_just_above_it_as": "HfCl₂O"}, "the_kicked_atoms": {"about": "In r²SCAN, before the kick. Bonds are judged by distance, up to 1.25 times the covalent radii's sum, but none is counted between a compound's cations, and only one for an H on a non-metal. Bader's charges scatter by about 0.1 e between like atoms.", "kicked_mass_Da": 249.4, "depth_of_the_Hf_under_the_highest_atom_Å": 1.77, "bonds_to_the_rest_Å": {"Hf–O": [2.03, 2.07, 2.14, 2.16, 2.18], "Cl–Hf": [2.55, 2.67, 3.25]}, "bonds_within_the_group_Å": {"Hf–Cl": [2.56, 2.96]}, "Bader_charges_e": {"the_kicked_Hf": 2.61, "the_whole_group": 1.22, "mean_of_the_atoms_that_hold_it": {"Hf": 2.6, "O": -1.3}}, "the_slab's_gap_on_these_k_points_eV": 4.55}, "frozen_removal_energy": {"about": "The energy to take the kicked atoms far away with every atom frozen, theirs and the slab's, as single points on the r²SCAN structure. The slab and the free atoms are each neutral, and each the lowest that a few starting spins led to. The other methods start from r²SCAN's electronic states, and only rVV10 has long-range dispersion. Nothing relaxes, so it's more than a desorption energy.", "eV": {"r²SCAN": 19.65, "r²SCAN+rVV10": 20.25, "PBEsol": 19.29, "RPBE": 16.59, "HSE06": 19.68}, "the_methods": "agree that it costs energy", "spread_eV": 3.66, "spread_%_of_r²SCAN's": 18.6, "moments_in_r²SCAN_μB": {"free HfCl₂": 0, "the slab that is left": 2.0}}, "trials_in_r²SCAN": [{"kick_eV": 16.21, "outcome": "the Hf turned back", "after_fs": 328, "steps_calculated": 114, "highest_rise_of_the_group's_centre_Å": 3.72, "drift_of_the_total_energy_%_of_the_kick": 3.1}, {"kick_eV": 17.1, "outcome": "HfCl₂O leaves", "after_fs": 481, "steps_calculated": 166, "highest_rise_of_the_group's_centre_Å": 5.12, "binding_that_remains_eV": -0.04, "spare_eV": 0.05, "drift_of_the_total_energy_%_of_the_kick": 4.6}, {"kick_eV": 18.04, "outcome": "HfCl₂O leaves", "after_fs": 295, "steps_calculated": 105, "highest_rise_of_the_group's_centre_Å": 4.83, "kinetic_energy_along_the_normal_eV": 0.93, "binding_that_remains_eV": 0.15, "spare_eV": 0.55, "drift_of_the_total_energy_%_of_the_kick": 2.4}, {"kick_eV": 20.07, "outcome": "HfCl₂O leaves", "after_fs": 251, "steps_calculated": 95, "highest_rise_of_the_group's_centre_Å": 5.17, "kinetic_energy_along_the_normal_eV": 2.58, "binding_that_remains_eV": 0.21, "spare_eV": 2.14, "drift_of_the_total_energy_%_of_the_kick": 1.9}, {"kick_eV": 27.81, "outcome": "HfCl₂O leaves", "after_fs": 171, "steps_calculated": 77, "highest_rise_of_the_group's_centre_Å": 5.36, "kinetic_energy_along_the_normal_eV": 8.74, "binding_that_remains_eV": 0.24, "spare_eV": 8.29, "drift_of_the_total_energy_%_of_the_kick": 1.0}], "the_slowest_flight_that_left": {"about": "In r²SCAN, after the kick of 17.1 eV. The rise, the kinetic energy and the pull are along the normal, for the centre of mass of the kicked atoms with any ligands that hung on them, less any that have broken away. Their moment is that within the PAW spheres, which hold only part of it.", "columns": ["fs", "rise_Å", "kinetic_energy_eV", "the_cell's_potential_energy_eV", "pull_back_eV_per_Å", "moment_μB"], "rows": [[15.32, 0.54, 14.81, 2.07, 6.6, 0.0], [31.73, 1.06, 11.21, 4.71, 6.7, 0.0], [49.63, 1.55, 8.38, 6.31, 4.78, 0.0], [70.63, 2.05, 6.35, 7.89, 3.75, 0.0], [94.74, 2.54, 4.32, 8.91, 4.06, 0.0], [125.02, 3.03, 2.52, 11.28, 5.04, 0.0], [167.02, 3.5, 1.07, 11.35, 3.02, 0.0], [238.08, 4.02, 0.47, 12.52, 1.38, 0.0], [337.06, 4.5, 0.27, 13.27, 0.4, 0.0], [457.06, 5.01, 0.26, 12.8, -0.64, 0.0]], "hardest_pull_eV_per_Å": 7.08, "at_a_rise_of_Å": 0.8, "as_HfCl₂O_comes_clear": {"angle_from_the_normal_deg": 65, "kinetic_energy_of_its_sideways_motion_eV": 1.27, "kinetic_energy_of_its_rotation_and_vibration_eV": 0.43, "kinetic_energy_of_the_slab_eV": 2.45, "largest_move_of_an_atom_of_the_slab_Å": 0.84}}, "tests_of_the_method": {"The frozen removal energy in r²SCAN on a shifted 2×2 mesh": {"eV": 19.68, "difference_eV": 0.03, "difference_%": 0.1}, "The whole search in PBEsol, on the slab relaxed in it at the same lattice": {"eV": 15.76, "difference_eV": -0.9, "difference_%": -5.4, "between_eV": [15.34, 16.18]}, "The whole search in RPBE, on the slab relaxed in it at the same lattice": {"eV": 14.04, "difference_eV": -2.61, "difference_%": -15.7, "between_eV": [13.67, 14.42]}}, "structure": {"about": "In Å, with atoms counted from 0.", "cell": [[11.87, 0.0, 0.0], [-4.945, 11.033, 0.0], [0.0, 0.0, 23.6]], "symbols": ["O", "O", "O", "O", "O", "O", "O", "O", "O", "Hf", "Hf", "Hf", "O", "O", "O", "Hf", "Hf", "Hf", "Hf", "Hf", "Hf", "O", "O", "O", "Hf", "Hf", "Hf", "O", "O", "O", "O", "O", "O", "O", "O", "O", "O", "O", "O", "O", "O", "O", "O", "O", "O", "Hf", "Hf", "Hf", "O", "O", "O", "Hf", "Hf", "Hf", "Hf", "Hf", "Hf", "O", "O", "O", "Hf", "Hf", "Hf", "O", "O", "O", "O", "O", "O", "O", "O", "O", "O", "O", "O", "O", "O", "O", "O", "O", "O", "Hf", "Hf", "Hf", "O", "O", "O", "Hf", "Hf", "Hf", "Hf", "Hf", "Hf", "O", "O", "O", "Hf", "Hf", "Hf", "O", "O", "O", "O", "O", "O", "O", "O", "Cl", "Cl"], "positions": [[-3.286, 10.529, 2.0], [2.319, 6.852, 2.0], [7.924, 3.174, 2.0], [4.985, 4.093, 2.448], [10.59, 0.416, 2.448], [-0.62, 7.771, 2.448], [4.385, 0.5, 2.553], [5.045, 7.855, 2.553], [-1.22, 4.177, 2.553], [-1.768, 9.662, 2.904], [3.837, 5.984, 2.904], [9.442, 2.306, 2.904], [2.559, 4.306, 2.949], [8.164, 0.628, 2.949], [-3.046, 7.983, 2.949], [3.79, 2.556, 3.16], [4.451, 9.911, 3.16], [-1.815, 6.234, 3.16], [0.645, 3.773, 3.445], [6.25, 0.095, 3.445], [6.91, 7.45, 3.445], [1.771, 1.988, 3.136], [2.431, 9.343, 3.136], [8.036, 5.665, 3.136], [0.579, 0.316, 3.425], [1.239, 7.671, 3.425], [6.844, 3.994, 3.425], [5.826, 2.098, 3.943], [6.486, 9.454, 3.943], [0.221, 5.776, 3.943], [0.09, 9.564, 4.154], [5.695, 5.886, 4.154], [-0.571, 2.208, 4.154], [-2.697, 10.416, 4.492], [2.908, 6.738, 4.492], [8.513, 3.06, 4.492], [3.739, 2.881, 5.124], [4.397, 10.252, 5.117], [-1.87, 6.584, 5.127], [1.032, 3.862, 5.487], [6.632, 0.174, 5.496], [7.3, 7.532, 5.494], [0.218, 0.264, 5.729], [0.891, 7.635, 5.729], [6.498, 3.948, 5.727], [5.488, 2.026, 6.022], [6.162, 9.375, 6.032], [-0.129, 5.713, 6.017], [4.225, 0.427, 6.246], [4.881, 7.779, 6.175], [-1.389, 4.113, 6.176], [0.354, 9.613, 6.307], [5.982, 5.92, 6.265], [-0.278, 2.246, 6.27], [-2.692, 10.883, 6.495], [2.947, 7.197, 6.455], [8.549, 3.554, 6.492], [-1.561, 9.035, 6.571], [4.037, 5.351, 6.559], [9.657, 1.674, 6.591], [2.762, 3.753, 6.725], [8.388, 0.097, 6.706], [-2.847, 7.456, 6.758], [1.77, 1.837, 7.018], [2.42, 9.184, 7.041], [8.037, 5.525, 7.038], [1.622, 5.611, 7.253], [7.229, 1.927, 7.254], [-3.977, 9.283, 7.268], [4.534, 2.917, 7.608], [5.112, 10.183, 7.597], [-1.09, 6.571, 7.619], [0.442, 10.055, 8.388], [6.014, 6.398, 8.27], [-0.223, 2.812, 8.249], [-2.35, 10.928, 8.607], [3.24, 7.269, 8.568], [8.823, 3.571, 8.598], [2.434, 3.702, 8.797], [8.029, -0.006, 8.801], [-3.198, 7.379, 8.843], [1.379, 1.795, 9.34], [2.193, 9.051, 9.171], [7.702, 5.472, 9.33], [0.143, 0.168, 9.25], [0.948, 7.492, 9.619], [6.507, 3.785, 9.633], [2.022, 5.682, 9.299], [7.6, 1.996, 9.301], [-3.577, 9.392, 9.431], [4.494, 3.254, 9.562], [5.139, 10.607, 9.546], [-1.098, 6.904, 9.573], [5.69, 1.436, 9.787], [6.37, 8.878, 9.847], [0.137, 5.16, 9.835], [-0.696, 10.888, 9.851], [5.122, 7.165, 9.859], [-1.189, 3.499, 9.832], [-1.524, 8.871, 9.982], [3.892, 5.311, 10.173], [9.475, 1.603, 10.163], [3.298, 1.759, 10.209], [3.94, 9.024, 10.251], [-2.313, 5.361, 10.279], [0.286, 2.579, 10.746], [6.621, 6.296, 10.752], [1.109, 9.977, 11.422], [-3.047, 10.582, 11.623]], "held_atoms": [0, 1, 2, 3, 4, 5, 6, 7, 8, 9, 10, 11, 12, 13, 14, 15, 16, 17, 18, 19, 20, 21, 22, 23, 24, 25, 26, 27, 28, 29, 30, 31, 32, 33, 34, 35], "kicked_atoms": [96, 107, 108], "direction_of_the_kick": [0, 0, 1], "moves_of_over_0.2_Å_by_the_end_of_the_trial_at_17.1_eV": {"O 68": [-0.21, -0.29, 0.08], "O 70": [0.02, 0.22, 0.01], "O 71": [-0.09, -0.17, -0.06], "O 72": [-0.06, -0.46, -0.12], "O 73": [-0.12, -0.45, 0.02], "O 74": [-0.15, -0.45, -0.05], "O 75": [-0.53, -0.2, 0.03], "O 77": [-0.14, -0.15, -0.02], "O 79": [-0.14, -0.22, 0.0], "O 80": [0.42, 0.29, 0.3], "Hf 81": [-0.06, -0.19, -0.08], "Hf 82": [-0.21, -0.18, -0.16], "Hf 83": [-0.19, -0.24, -0.03], "O 84": [-0.21, -0.35, 0.74], "O 85": [-0.14, -0.2, 0.21], "O 86": [-0.07, -0.08, 0.17], "Hf 87": [-0.03, -0.2, -0.02], "Hf 88": [-0.17, -0.12, 0.1], "Hf 89": [-0.48, -0.14, -0.1], "Hf 90": [-0.11, -0.41, 0.15], "Hf 91": [-0.26, -0.19, 0.13], "Hf 92": [0.02, -0.32, -0.06], "O 93": [-0.01, -0.08, 0.3], "O 94": [-0.49, -0.19, -0.53], "O 95": [-0.08, -0.32, -0.3], "Hf 96": [-3.17, 1.88, 5.66], "Hf 97": [-0.18, -0.26, -0.08], "Hf 98": [-0.14, -0.23, -0.08], "O 99": [-3.92, 3.38, 4.83], "O 101": [-0.21, 0.01, 0.08], "O 102": [-0.31, 0.02, 0.19], "O 103": [-0.32, -0.23, 0.12], "Cl 107": [-3.28, 2.94, 2.35], "Cl 108": [-0.76, 3.86, 5.16]}}, "run_times": ["r²SCAN relaxation in VASP (109 atoms): 492 s on 32 vCPUs (Intel Xeon).", "single point in VASP (r²SCAN), 8 runs (105 to 109 atoms): 131 to 1,421 s each on 32 vCPUs (AMD EPYC, Intel Xeon).", "single points of a free atom or molecule in VASP, in several spin states (r²SCAN), 5 runs (3 to 4 atoms): 118 to 703 s each on 16 vCPUs (AMD EPYC, Intel Xeon).", "a leg of a r²SCAN trajectory in VASP, 11 runs (109 atoms): 2,072 to 4,751 s each on 32 vCPUs (AMD EPYC, Intel Xeon).", "PBEsol relaxation in VASP (109 atoms): 224 s on 32 vCPUs (AMD EPYC).", "a leg of a PBEsol trajectory in VASP, 5 runs (109 atoms): 1,110 to 4,530 s each on 32 vCPUs (AMD EPYC, Intel Xeon).", "single point in VASP (PBEsol), 2 runs (105 atoms): 185 to 291 s each on 32 vCPUs (AMD EPYC, Intel Xeon).", "single points of a free atom or molecule in VASP, in several spin states (PBEsol), 2 runs (4 atoms): 63 to 105 s each on 16 vCPUs (AMD EPYC, Intel Xeon).", "RPBE relaxation in VASP (109 atoms): 957 s on 32 vCPUs (AMD EPYC).", "a leg of a RPBE trajectory in VASP, 6 runs (109 atoms): 766 to 4,533 s each on 32 vCPUs (AMD EPYC, Intel Xeon).", "single point in VASP (RPBE), 3 runs (105 atoms): 200 to 292 s each on 32 vCPUs (AMD EPYC, Intel Xeon).", "single points of a free atom or molecule in VASP, in several spin states (RPBE), 3 runs (4 atoms): 70 to 110 s each on 16 vCPUs (AMD EPYC).", "single points in VASP (r²SCAN, r²SCAN+rVV10, PBEsol, RPBE), 2 runs (106 to 109 atoms): 208 to 636 s each on 32 vCPUs (AMD EPYC).", "single points of a free atom or molecule in VASP, in several spin states (r²SCAN, r²SCAN+rVV10, PBEsol, RPBE) (3 atoms): 497 s on 16 vCPUs (AMD EPYC).", "r²SCAN single point in VASP, with Bader's charges by critic2 (109 atoms): 125 s on 32 vCPUs (AMD EPYC).", "single points in VASP (r²SCAN, HSE06), 2 runs (106 to 109 atoms): 933 to 2,955 s each on 32 vCPUs (AMD EPYC).", "single points of a free atom or molecule in VASP, in several spin states (r²SCAN, HSE06) (3 atoms): 294 s on 16 vCPUs (AMD EPYC)."]}